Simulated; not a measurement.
{"formula": "CaFe2Ti2(PO4)6", "space_group": "R3", "property": "band gap", "method": {"name": "HSE06, without phonons or spin–orbit coupling", "program": "dft", "known_error": "In our tests on 44 magnetic insulators of 3d metals, HSE06 missed the measured gap, mostly an edge of absorption, by 0.7 eV on average, and was usually too wide."}, "notes": ["HSE06 can hold up moments and open a false gap in a compound that is really a metal, as many with one d electron or a mixed valence are.", "Coordinates of k are in the reciprocal axes of the conventional cell.", "The remaining notes are on the crystal's structure and ground state.", "r²SCAN+U can choose the wrong magnetic order, or give one to a crystal that really has none."], "caution": "The crystal's structure or ground state is in some doubt; see the notes after the results.", "values": {"band_gap_eV": 1.07, "gap_type": "direct", "valence_top_at": "zone-boundary point k = (0.5, 0, 0.5)", "conduction_bottom_at": "zone-boundary point k = (0.5, 0, 0.5)", "least_direct_gap_eV": 1.07, "sizes_of_the_largest_moments_within_atomic_spheres_μB": {"Fe": 4.04}}, "structure": {"cell": {"a": 8.273, "c": 22.185}, "sites": [["Ca", "3a", 0, 0, -0.0003], ["Fe", "3a", 0, 0, 0.1473], ["Fe", "3a", 0, 0, 0.6473], ["Ti", "3a", 0, 0, 0.3537], ["Ti", "3a", 0, 0, 0.853], ["P", "9b", 0.0037, 0.2852, 0.747], ["P", "9b", 0.0427, 0.6637, 0.918], ["O", "9b", 0.0192, 0.8102, 0.1919], ["O", "9b", -0.0271, 0.805, 0.9133], ["O", "9b", 0.0846, 0.219, 0.6955], ["O", "9b", 0.0825, 0.2246, 0.4004], ["O", "9b", 0.144, 0.4756, 0.4733], ["O", "9b", 0.1872, 0.7385, 0.969], ["O", "9b", 0.2022, 0.7494, 0.2633], ["O", "9b", 0.1447, 0.4937, 0.7503]], "relaxed_in": "r²SCAN+U (U = 2.5 eV on Fe and 1.4 eV on Ti)", "starting_structure": "a calculated one from the Materials Project"}, "ground_state": {"method": "r²SCAN+U", "program": "dft", "energy_above_hull_meV_per_atom": 53, "band_gap_eV": 0.49, "magnetic_order": "ferromagnetic", "kind_of_order_is_decided_in_this_method": false}, "notes_on_the_results": {"notes": ["Both edges belong to the majority spin.", "The valence bands are as high at a point near k = (0.46, −0.14, 0.7), to within 0.01 eV.", "The remaining notes are on the crystal's structure and ground state.", "The crystal's relaxation moved far from the starting structure.", "The magnetic order is undecided, since the lowest states are too close to rank with confidence."]}, "run_times": {"this_property": ["HSE06 single point with band energies (35 atoms, 16 k-points, bands at 4 k-points, spin-polarised): 2.0 min on 16 vCPUs (AMD EPYC)."]}}